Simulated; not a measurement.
{"material": "amorphous Al₀.₆Zr₀.₄O₁.₇ on InAlAs₂", "family": "amorphous insulators on silicon, germanium and other cubic channels", "design": {"channel": "InAlAs2", "host": "Al", "guest": "Zr", "share": 0.4, "nitrogen": 0}, "what": "one cell of amorphous Al₀.₆Zr₀.₄O₁.₇", "formula": "Al24Zr16O68", "method": "Quenched from the melt with the learned potential PET-MAD, which also gave the vibrations, and relaxed with its cell in r²SCAN (our DFT code). The gap with vibrations is from one snapshot, so its difference from the gap at rest is noisy. A gap is at Γ. It passes over one filled level for every 20 anions, and up to as many empty ones that are spread over fewer than ten atoms. The optical permittivity is from r²SCAN in VASP.", "check_against_measurements": {"summary": "This method failed its check, against internal photoemission from one group on 12 channels and photoemission from seven groups on silicon. Between channels, a change in the insulator's conduction edge over the channel's valence edge was 0.68 eV off (root mean square), where 0.5 was allowed and predicting no change gives 0.70. A change of insulator was 0.69 eV off for electrons, against 0.64, and 0.87 for holes, against 0.92. Without silica, both were about twice as far off as predicting no change. Against internal photoemission, the conduction edges of insulators other than silica lay 0.5 eV too low on silicon, on average, and 0.5 eV too high on germanium. Barriers for holes were 0.7 eV too high on average, and Al₂O₃'s and HfO₂'s on silicon 0.9 to 2.3 eV too high. Nine of the alloy channels weren't compared, SiGe among them. The channel's gap, which the barrier for electrons subtracts, is unchecked, as are the density, the permittivity and the bonds.", "properties": {}}, "caveats": ["By our own rule, a cell is partly crystallised if its cations' strongest Bragg peak is over half a perfect crystal's. Glassy ones have 0.15 to 0.4 of it, and some lie between.", "The hybrid's gaps of these glasses can miss those of real films by about 2 eV either way. Silica's is 9.9 eV against a measured 8.9 (Afanas'ev and Stesmans, 2000)."], "quench_ps": 14.4, "partly_crystallised": false, "density_g_cm3": 3.977, "optical_permittivity_zz": 3.393, "gap_ev": {"r2scan": 4.849, "hse06": 5.981, "dielectric_dependent_pbe0": 7.194, "dielectric_dependent_pbe0_with_vibrations": 6.658}, "cations": {"Al": {"anions_around": 4.542, "median_bond_angstrom": 1.811}, "Zr": {"anions_around": 6.5, "median_bond_angstrom": 2.137}}, "largest_force_left_ev_angstrom": 0.053, "structure_from_learned_potential": {"lattice_angstrom": [[11.071, 0.0, 0.0], [0.0, 11.071, 0.0], [0.0, 0.0, 11.071]], "sites_fractional": [["Zr", 0.4476, 0.1339, 0.4274], ["O", 0.628, 0.9193, 0.9982], ["O", 0.0884, 0.5013, 0.5301], ["Zr", 0.2947, 0.8282, 0.3982], ["Al", 0.2495, 0.4532, 0.5466], ["Zr", 0.0494, 0.9818, 0.8228], ["O", 0.006, 0.3854, 0.748], ["Al", 0.378, 0.5405, 0.294], ["Al", 0.3067, 0.8845, 0.9767], ["O", 0.9763, 0.0543, 0.9895], ["Al", 0.6075, 0.5208, 0.7447], ["O", 0.6494, 0.6356, 0.1829], ["O", 0.5776, 0.8622, 0.2205], ["Al", 0.9321, 0.7607, 0.3697], ["Al", 0.2668, 0.1408, 0.9387], ["Al", 0.5599, 0.4348, 0.5055], ["Zr", 0.1054, 0.6817, 0.604], ["O", 0.4065, 0.121, 0.241], ["Al", 0.4836, 0.5379, 0.9951], ["O", 0.4978, 0.6398, 0.7221], ["O", 0.512, 0.4983, 0.3623], ["O", 0.3664, 0.8465, 0.829], ["O", 0.5431, 0.6956, 0.9664], ["Zr", 0.8179, 0.9521, 0.0121], ["O", 0.1814, 0.3143, 0.5998], ["O", 0.7669, 0.007, 0.1807], ["Al", 0.7626, 0.1894, 0.7738], ["O", 0.763, 0.2903, 0.2266], ["O", 0.2944, 0.3823, 0.7963], ["O", 0.102, 0.4798, 0.9454], ["O", 0.926, 0.653, 0.4852], ["O", 0.6132, 0.0889, 0.331], ["O", 0.4015, 0.9655, 0.4487], ["O", 0.6667, 0.5715, 0.5084], ["Zr", 0.5603, 0.0486, 0.8761], ["O", 0.8509, 0.4406, 0.5961], ["O", 0.4069, 0.432, 0.5859], ["O", 0.6047, 0.1753, 0.7491], ["O", 0.1279, 0.2173, 0.8913], ["Al", 0.6541, 0.87, 0.607], ["O", 0.3406, 0.5911, 0.9099], ["O", 0.951, 0.9288, 0.6634], ["O", 0.5821, 0.2844, 0.4427], ["Zr", 0.9081, 0.0487, 0.5331], ["Al", 0.699, 0.2234, 0.3581], ["O", 0.9556, 0.3022, 0.0866], ["O", 0.7248, 0.9959, 0.5346], ["Zr", 0.5505, 0.0387, 0.1524], ["O", 0.6082, 0.3901, 0.6556], ["Al", 0.8908, 0.7943, 0.7373], ["O", 0.7565, 0.5592, 0.7669], ["O", 0.6151, 0.167, 0.0317], ["Al", 0.9987, 0.4533, 0.0663], ["O", 0.2453, 0.5778, 0.6625], ["O", 0.3867, 0.1759, 0.6026], ["Zr", 0.0651, 0.5417, 0.3477], ["O", 0.8713, 0.1893, 0.6596], ["O", 0.0589, 0.1468, 0.5204], ["O", 0.2598, 0.8077, 0.5771], ["O", 0.4019, 0.6977, 0.3292], ["O", 0.264, 0.1768, 0.4153], ["O", 0.2375, 0.771, 0.0581], ["Al", 0.26, 0.8895, 0.7113], ["O", 0.8498, 0.5088, 0.0755], ["O", 0.4168, 0.9888, 0.0275], ["O", 0.7581, 0.0583, 0.8651], ["O", 0.9595, 0.6557, 0.7078], ["O", 0.2093, 0.9304, 0.2786], ["Al", 0.8138, 0.6444, 0.1596], ["Al", 0.3639, 0.5324, 0.7617], ["Al", 0.6261, 0.7723, 0.0871], ["Zr", 0.7268, 0.3362, 0.0487], ["O", 0.5946, 0.8209, 0.468], ["O", 0.2044, 0.9927, 0.9246], ["Al", 0.0541, 0.1786, 0.0542], ["Zr", 0.2148, 0.1031, 0.2583], ["O", 0.1286, 0.8204, 0.7697], ["Al", 0.9231, 0.2534, 0.2701], ["O", 0.2011, 0.0377, 0.6863], ["Al", 0.2173, 0.1589, 0.5744], ["O", 0.4038, 0.1625, 0.8625], ["O", 0.7902, 0.7745, 0.0695], ["O", 0.9844, 0.3743, 0.3604], ["Al", 0.5047, 0.7647, 0.8202], ["Zr", 0.5983, 0.6713, 0.3617], ["O", 0.5037, 0.4539, 0.8475], ["Al", 0.8109, 0.6047, 0.5937], ["O", 0.9128, 0.9186, 0.3937], ["O", 0.8459, 0.1823, 0.4037], ["O", 0.2173, 0.1749, 0.087], ["O", 0.2544, 0.4918, 0.3808], ["O", 0.7706, 0.7516, 0.3301], ["O", 0.112, 0.5063, 0.1693], ["O", 0.578, 0.893, 0.748], ["Zr", 0.2237, 0.5979, 0.0434], ["O", 0.1204, 0.724, 0.4096], ["O", 0.9158, 0.8589, 0.8786], ["O", 0.7633, 0.7627, 0.6477], ["Al", 0.8544, 0.4332, 0.7593], ["Zr", 0.7232, 0.9281, 0.3484], ["Al", 0.139, 0.3669, 0.8306], ["O", 0.3757, 0.5359, 0.1318], ["O", 0.7867, 0.3242, 0.862], ["O", 0.5945, 0.4379, 0.0559], ["Zr", 0.9936, 0.3288, 0.5601], ["O", 0.0365, 0.1484, 0.2248], ["O", 0.953, 0.6599, 0.2438], ["Zr", 0.455, 0.2909, 0.7256]]}, "structure_after_r2scan": {"lattice_angstrom": [[11.291, -0.323, 0.199], [-0.323, 10.932, -0.026], [0.199, -0.026, 10.821]], "sites_fractional": [["Zr", 0.4466, 0.1419, 0.4328], ["O", 0.6231, 0.9227, 0.0041], ["O", 0.0848, 0.4996, 0.527], ["Zr", 0.3016, 0.8292, 0.3907], ["Al", 0.244, 0.4528, 0.538], ["Zr", 0.0561, 0.9807, 0.8275], ["O", 0.9992, 0.3879, 0.7497], ["Al", 0.3726, 0.5313, 0.2885], ["Al", 0.2995, 0.8901, 0.9869], ["O", 0.9712, 0.0627, 0.9869], ["Al", 0.6084, 0.5244, 0.7677], ["O", 0.6315, 0.6254, 0.1604], ["O", 0.5774, 0.8561, 0.2273], ["Al", 0.9088, 0.7546, 0.3588], ["Al", 0.2621, 0.1517, 0.9395], ["Al", 0.5546, 0.4374, 0.5085], ["Zr", 0.1093, 0.6837, 0.6025], ["O", 0.411, 0.1338, 0.2454], ["Al", 0.5303, 0.5328, 0.0399], ["O", 0.5081, 0.632, 0.7145], ["O", 0.5007, 0.492, 0.3611], ["O", 0.3716, 0.8778, 0.8314], ["O", 0.5364, 0.695, 0.97], ["Zr", 0.8115, 0.959, 0.0034], ["O", 0.1753, 0.3207, 0.6259], ["O", 0.7678, 0.0098, 0.1812], ["Al", 0.7529, 0.1871, 0.7686], ["O", 0.7734, 0.2858, 0.2325], ["O", 0.305, 0.3958, 0.8093], ["O", 0.1105, 0.4798, 0.932], ["O", 0.9269, 0.6506, 0.4756], ["O", 0.6129, 0.0862, 0.34], ["O", 0.4093, 0.9682, 0.4528], ["O", 0.6691, 0.5654, 0.4941], ["Zr", 0.5487, 0.0309, 0.8717], ["O", 0.8453, 0.4364, 0.5967], ["O", 0.3999, 0.4394, 0.5862], ["O", 0.5971, 0.1695, 0.7488], ["O", 0.1307, 0.2164, 0.882], ["Al", 0.6548, 0.8551, 0.6131], ["O", 0.3374, 0.6402, 0.8629], ["O", 0.9649, 0.9227, 0.6581], ["O", 0.5885, 0.2871, 0.4493], ["Zr", 0.9089, 0.0416, 0.5342], ["Al", 0.7053, 0.2216, 0.3681], ["O", 0.9627, 0.3069, 0.0889], ["O", 0.7275, 0.9871, 0.5415], ["Zr", 0.5492, 0.0398, 0.1577], ["O", 0.5945, 0.3989, 0.6658], ["Al", 0.8905, 0.7893, 0.7338], ["O", 0.7579, 0.5621, 0.7698], ["O", 0.6216, 0.1603, 0.0328], ["Al", 0.0028, 0.463, 0.0572], ["O", 0.2429, 0.5797, 0.6482], ["O", 0.3801, 0.1869, 0.6114], ["Zr", 0.0644, 0.5473, 0.3396], ["O", 0.8654, 0.1871, 0.6541], ["O", 0.0591, 0.1505, 0.5236], ["O", 0.2615, 0.8154, 0.5766], ["O", 0.4001, 0.6907, 0.3262], ["O", 0.266, 0.1852, 0.4225], ["O", 0.2446, 0.7589, 0.0617], ["Al", 0.2644, 0.8988, 0.7128], ["O", 0.8533, 0.5106, 0.0635], ["O", 0.4173, 0.9828, 0.0429], ["O", 0.7488, 0.051, 0.854], ["O", 0.9618, 0.6545, 0.7078], ["O", 0.2212, 0.9401, 0.2781], ["Al", 0.8098, 0.6464, 0.1483], ["Al", 0.364, 0.5404, 0.7344], ["Al", 0.621, 0.7767, 0.0833], ["Zr", 0.7327, 0.323, 0.0537], ["O", 0.5943, 0.8095, 0.4713], ["O", 0.1989, 0.9978, 0.9474], ["Al", 0.0575, 0.1854, 0.0549], ["Zr", 0.2189, 0.1155, 0.2588], ["O", 0.1359, 0.8228, 0.7796], ["Al", 0.9268, 0.2496, 0.2673], ["O", 0.1998, 0.0426, 0.6926], ["Al", 0.2129, 0.1671, 0.5824], ["O", 0.4032, 0.1595, 0.8731], ["O", 0.7812, 0.7772, 0.0614], ["O", 0.9837, 0.3734, 0.3602], ["Al", 0.4739, 0.747, 0.8282], ["Zr", 0.5888, 0.6659, 0.3554], ["O", 0.5223, 0.4585, 0.8884], ["Al", 0.8057, 0.5974, 0.5841], ["O", 0.9031, 0.9117, 0.3885], ["O", 0.8465, 0.1718, 0.404], ["O", 0.2191, 0.1997, 0.0879], ["O", 0.2474, 0.4749, 0.3716], ["O", 0.7604, 0.7408, 0.309], ["O", 0.1161, 0.5184, 0.1586], ["O", 0.5753, 0.8745, 0.7543], ["Zr", 0.2471, 0.5881, 0.0179], ["O", 0.1429, 0.7129, 0.4073], ["O", 0.9125, 0.8611, 0.8757], ["O", 0.7692, 0.7569, 0.6392], ["Al", 0.8555, 0.4416, 0.7635], ["Zr", 0.7189, 0.9293, 0.3476], ["Al", 0.1428, 0.366, 0.8077], ["O", 0.3837, 0.527, 0.1225], ["O", 0.7814, 0.3232, 0.8589], ["O", 0.6024, 0.4072, 0.0984], ["Zr", 0.9864, 0.3288, 0.561], ["O", 0.0404, 0.1476, 0.2256], ["O", 0.949, 0.6605, 0.2332], ["Zr", 0.4539, 0.2933, 0.7426]]}, "run_times": ["r²SCAN and HSE06 on the channel's crystal in our DFT code (8 atoms): 322 s on 16 vCPUs (Intel Xeon).", "melt, quench and vibrations of the glass with PET-MAD, 6 runs (108 atoms): 985 to 3,198 s each on 4 vCPUs (AMD EPYC, Intel Xeon).", "r²SCAN relaxation of the glass in our DFT code, 6 runs (108 atoms): 69 to 282 s each on 16 vCPUs (AMD EPYC, Intel Xeon).", "levels of the glass in our DFT code, once with HSE06 and twice with dielectric-dependent PBE0, 6 runs (108 atoms): 236 to 320 s each on 16 vCPUs (AMD EPYC).", "melt and quench of the insulator on the channel with PET-MAD, 10 runs (254 atoms): 1,048 to 1,678 s each on 16 vCPUs (AMD EPYC).", "r²SCAN relaxation of the stack in our DFT code, 10 runs (254 atoms): 205 to 710 s each on 16 vCPUs (AMD EPYC, Intel Xeon)."]}